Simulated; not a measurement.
{"formula": "Li4AlRh3O8", "space_group": "R-3m", "property": "effective masses", "method": {"name": "r²SCAN without spin–orbit coupling or phonons, as the bare bands' conductivity masses, averaged over each edge's carriers at 300 K", "program": "The DFT code and BoltzTraP2 26.3.1"}, "notes": ["A carrier's mass is the harmonic mean over directions.", "The distance to the next band is the least at one k-point, among the states within 0.1 eV of the edge.", "The calculated cell is nearly 4 copies of a smaller one. That folds the bands, so the next band can be the same one, brought from another wavevector.", "The remaining notes are on the crystal's structure and ground state.", "In our tests on compounds of Rh, Ir, Pd, Pt or Au with oxygen or a halogen, the gap in r²SCAN was typically 30 to 50% narrower than HSE06's, which may itself be too wide."], "caution": "Some of these results are doubtful; see the notes after them.", "values": {"electron_mass_mₑ": 1.2, "electron_masses_by_direction_mₑ": {"in the ab plane": 0.96, "along c": 2.4}, "electron_density_of_states_mass_mₑ": 2.7, "effective_density_of_conduction_states_at_300_K_per_cm3": 1.1e+20, "distance_to_the_next_conduction_band_eV": 0.22, "hole_mass_mₑ": 3.2, "hole_masses_by_direction_mₑ": {"in the ab plane": 2.9, "along c": 4.2}, "hole_density_of_states_mass_mₑ": 6.8, "effective_density_of_valence_states_at_300_K_per_cm3": 4.4e+20, "distance_to_the_next_valence_band_eV": 0.07}, "structure": {"cell": {"a": 5.952, "c": 14.189}, "sites": [["Li", "3a", 0, 0, 0], ["Li", "9e", 0.5, 0, 0], ["Al", "3b", 0, 0, 0.5], ["Rh", "9d", 0.5, 0, 0.5], ["O", "6c", 0, 0, 0.2441], ["O", "18h", 0.1564, 0.8436, 0.5747]], "relaxed_in": "r²SCAN", "starting_structure": "a calculated one from the Alexandria database"}, "ground_state": {"method": "r²SCAN", "program": "dft", "energy_above_hull_meV_per_atom": 5, "magnetic_order": "none"}, "notes_on_the_results": {"notes": ["The gap of these bands, 1.85 eV, is well under HSE06's with spin–orbit coupling, 3.36, but HSE06 can overstate the gaps of such compounds, so either may be the nearer."], "on_the_method": {"known_error": "We have no test on bands as narrow as its holes', whose masses depend strongly on the functional, and whose real carriers often hop as small polarons."}}, "run_times": {"this_property": ["r²SCAN single point with band energies (16 atoms, 4×4×4 k-mesh, bands at 44 k-points): 10 s on 4 vCPUs (Intel Xeon).", "r²SCAN single point with band energies, 4 runs (16 atoms, 4×4×4 k-mesh): from 8 s (bands at 226 k-points) to 20 s (bands at 320 k-points) on 16 vCPUs (Intel Xeon), summing to 56 s.", "BoltzTraP2, band interpolation and Boltzmann transport (16 atoms, 8 bands, 482 irreducible k-points): 8 s on 4 vCPUs (AMD EPYC).", "Together these used 16 vCPU-minutes."]}}